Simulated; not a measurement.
{"formula": "TaON", "space_group": "C2/m", "property": "infrared spectrum", "method": {"name": "r²SCAN, from the harmonic vibrations at Γ and the Born charges", "program": "dft", "known_error": "In our tests of r²SCAN on 200 measured infrared and Raman lines of 41 crystals, half of the frequencies were within 1.6% and nine in ten within 7%, soft ones worst, but no intensity was compared with a measurement."}, "notes": ["By symmetry, the optical modes are 12Ag + 6Bg, seen in Raman spectra alone; and 5Au + 10Bu, seen in infrared spectra alone.", "The lines are at their harmonic, transverse frequencies. Stability away from Γ wasn't calculated. Only some are described one by one, mostly the strongest. Intensities are areas, averaged over directions and for a mole of the formula as it's written. A relative one has the largest as 100, and is null where symmetry forbids the line. Brackets give the direction of the field that is absorbed. Only the main shares of the kinetic energy are given. A line with no motion named may still stretch bonds.", "The values leave out spin–orbit coupling.", "The remaining notes are on the crystal's structure and ground state.", "A real form can lie above another if it is made at high pressure or temperature. DFT can also misrank two forms, as r²SCAN puts rutile above anatase, and hcp Co above bcc.", "The gap in r²SCAN is typically 20 to 30% too narrow, by our tests."], "structure": {"cell": {"a": 13.062, "b": 3.857, "c": 6.722, "beta": 107.68}, "sites": [["Ta", "4i", 0.1023, 0, 0.2078], ["Ta", "4i", 0.1885, 0, 0.8049], ["O", "4i", 0.1403, 0, 0.5065], ["O", "4i", 0.3649, 0, 0.7893], ["N", "4i", 0.0543, 0, 0.863], ["N", "4i", 0.2586, 0, 0.1476]], "relaxed_in": "r²SCAN", "starting_structure": "a measured one from the Crystallography Open Database"}, "values": {"infrared_active_lines": 15, "strongest_line_cm-1": 500, "its_intensity_km_per_mol": 1981, "total_intensity_km_per_mol": 8220, "highest_polar_longitudinal_frequency_cm-1": 1038, "lines": [{"frequency_cm-1": 71, "symmetry": "Bg", "relative_intensity": null, "raman_active": true, "kinetic_energy": "Ta 97%"}, {"frequency_cm-1": 224, "symmetry": "Au (∥ b)", "relative_intensity": 22, "raman_active": false, "kinetic_energy": "O 90%"}, {"frequency_cm-1": 239, "symmetry": "Bu (⊥ b)", "relative_intensity": 45, "raman_active": false, "kinetic_energy": "O 74%"}, {"frequency_cm-1": 282, "symmetry": "Bu (⊥ b)", "relative_intensity": 30, "raman_active": false, "kinetic_energy": "Ta 39%, O 37%, N 24%"}, {"frequency_cm-1": 380, "symmetry": "Bu (⊥ b)", "relative_intensity": 42, "raman_active": false, "kinetic_energy": "N 59%, O 35%", "motion": "stretches Ta–N"}, {"frequency_cm-1": 500, "symmetry": "Au (∥ b)", "relative_intensity": 100, "raman_active": false, "kinetic_energy": "O 51%, N 45%", "motion": "stretches Ta–O and Ta–N"}, {"frequency_cm-1": 540, "symmetry": "Bu (⊥ b)", "relative_intensity": 35, "raman_active": false, "kinetic_energy": "N 82%", "motion": "stretches Ta–N"}, {"frequency_cm-1": 817, "symmetry": "Bu (⊥ b)", "relative_intensity": 42, "raman_active": false, "kinetic_energy": "O 80%, N 20%", "motion": "stretches Ta–O"}, {"frequency_cm-1": 895, "symmetry": "Bu (⊥ b)", "relative_intensity": 55, "raman_active": false, "kinetic_energy": "N 97%", "motion": "stretches Ta–N"}, {"frequency_cm-1": 966, "symmetry": "Ag", "relative_intensity": null, "raman_active": true, "kinetic_energy": "N 78%, O 21%", "motion": "stretches Ta–N"}], "all_absorbing_lines_cm-1": [102, 180, 221, 224, 239, 253, 282, 304, 380, 436, 500, 540, 654, 817, 895], "their_relative_intensities": [1, 7, 13, 22, 45, 4, 30, 6, 42, 11, 100, 35, 0, 42, 55]}, "ground_state": {"method": "r²SCAN", "program": "dft", "energy_above_hull_meV_per_atom": 42, "magnetic_order": "none"}, "notes_on_the_results": {"notes": ["The Born charges, as means over directions and each element's atoms, are 7.23 for Ta, −3.36 for O and −3.87 for N.", "The remaining notes are on the crystal's structure and ground state.", "The crystal lies 42 meV per atom above another structure of this formula, a measured one (COD 1525454) in space group P2_1/c."]}, "run_times": {"this_property": ["r²SCAN DFPT Γ-point phonons, permittivity and Born charges with their ground state (12 atoms, 96 k-points, 384-point k-mesh for the field's response in a reduced basis): 3.1 min on 16 vCPUs (AMD EPYC)."]}}